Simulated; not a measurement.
{"formula": "RbCeCdSe3", "space_group": "Cmcm", "property": "electric field gradients and quadrupole couplings", "method": {"name": "r²SCAN+rVV10", "program": "dft", "known_error": "In our tests on 74 crystals, none a known magnet or with a U, 83 quadrupole couplings lay typically 10% from the measured ones, but small ones can be far off, and in four salts with nearly degenerate d orbitals Fe's Mössbauer splittings were mostly 1.6 to 3 times too large."}, "notes": ["The gradients are for atoms at rest. Vzz is the tensor's principal value of largest size. A coupling is the size of eQVzz/h, for the isotope's tabulated quadrupole moment Q (Stone, IAEA, INDC(NDS)-0833, 2021). A site's number counts its element's sites in the structure's order.", "Spin–orbit coupling is left out, which can move the gradients at and beside Ce. In our tests it moved some heavy elements' by next to nothing, and Bi's in Bi₂Se₃ by over half.", "The gradients are those of the magnetic state, whose order, uneven filling of the orbitals or slight distortion can give a site a gradient or an asymmetry that the structure's symmetry forbids. Where it makes a site's atoms differ, the largest is given. An NQR line leaves out the hyperfine field of that order, which would split it.", "The remaining notes are on the crystal's structure and ground state.", "r²SCAN leaves the 4f electron of trivalent Ce at the Fermi level, which can make an insulator a metal. A partly filled 4f shell has several states in r²SCAN, and a calculation can end in one that is up to 0.1 eV per atom above the lowest.", "r²SCAN+rVV10 can choose the wrong magnetic order, or give one to a crystal that really has none."], "caution": "Some of these results are doubtful; see the notes after them.", "structure": {"cell": {"a": 4.381, "b": 14.963, "c": 11.404}, "sites": [["Rb", "4c", 0, 0.2547, 0.25], ["Ce", "4a", 0, 0, 0], ["Cd", "4c", 0, 0.5383, 0.25], ["Se", "4c", 0, 0.9326, 0.25], ["Se", "8f", 0, 0.3704, 0.5557]], "relaxed_in": "r²SCAN+rVV10", "starting_structure": "a calculated one from the Open Quantum Materials Database"}, "values": {"sites": {"Rb": {"Vzz_1e21_V_per_m2": -0.55, "asymmetry": 0.13, "Vzz_axis": "along c", "isotope": "87Rb", "quadrupole_coupling_size_MHz": 1.77, "highest_NQR_line_MHz": 0.885}, "Ce": {"Vzz_1e21_V_per_m2": null}, "Cd": {"Vzz_1e21_V_per_m2": -7.32, "asymmetry": 0.05}, "Se1": {"Vzz_1e21_V_per_m2": -12.1, "asymmetry": 0.96}, "Se2": {"Vzz_1e21_V_per_m2": 18.6, "asymmetry": 0.01}}}, "ground_state": {"method": "r²SCAN+rVV10", "program": "dft", "energy_above_hull_meV_per_atom": 8, "magnetic_order": "antiferromagnetic", "kind_of_order_is_decided_in_this_method": false}, "notes_on_the_results": {"notes": ["In 10²¹ V/m², Vzz comes out as +5.74 (asymmetry 0.66) at Ce. That isn't given as a value, since the f shell may be partly filled, and this calculation can't be relied on for which of its orbitals are filled.", "Where the asymmetry is near 1, Vzz's sign and axis say little.", "The remaining notes are on the crystal's structure and ground state.", "The magnetic order is undecided, since the lowest states are too close to rank with confidence.", "The gap depends on the order: in r²SCAN+rVV10 and on the same k-points, another state, with a net moment of 1.0 μB per formula unit, has a gap that is 0.06 eV narrower.", "Beside the open 4f shell of trivalent Ce, the gap in r²SCAN+rVV10 usually opens at the 4f levels, and one of this size was typically a third of HSE06's in our tests."]}, "run_times": {"this_property": ["r²SCAN+rVV10 single point with electric field gradients (12 atoms, 120 k-points, spin-polarised): 83 s on 16 vCPUs (Intel Xeon)."]}}